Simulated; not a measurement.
{"formula": "TaSbO4", "space_group": "Pnna", "property": "band gap", "method": {"name": "HSE06, without phonons or spin–orbit coupling, but for the values that name the coupling", "program": "dft", "known_error": "In our tests on 35 oxides of early transition metals to which it gave over 4 eV, HSE06's gap was always wider than the measured one, mostly an edge of absorption, by 1.0 eV on average."}, "notes": ["HSE06's band edges were sought on its k-mesh, at points where the ground state's bands lie at or near their edges, and where its own levels pointed to a narrower gap. So a place that symmetry doesn't fix is usually taken from those bands, and is only rough.", "The change that spin–orbit coupling makes to the gap is from HSE06 made self-consistent with it.", "Coordinates of k are in the reciprocal axes of the conventional cell."], "values": {"band_gap_eV": 4.18, "gap_type": "indirect, but nearly direct", "valence_top_at": "near k = (0, 0, 0.21)", "conduction_bottom_at": "Γ", "least_direct_gap_eV": 4.19, "least_direct_gap_at": "Γ", "band_gap_with_spin_orbit_eV": 4.13, "least_direct_gap_with_spin_orbit_eV": 4.14}, "measured": ["Measured on SbTaO4 (phase not stated): band gap 3.7 eV (powder).", "Measured on TaSbO4 (Pna21): band gap 3.7 eV (powder, diffuse reflectance)."], "structure": {"cell": {"a": 5.56, "b": 11.886, "c": 4.97}, "sites": [["Ta", "4d", 0.1236, 0.25, 0.25], ["Sb", "4c", 0.25, 0, 0.6958], ["O", "8e", 0.0808, 0.0948, 0.4165], ["O", "8e", 0.1513, 0.6991, 0.5076]], "relaxed_in": "r²SCAN", "starting_structure": "a calculated one from the Materials Project"}, "ground_state": {"method": "r²SCAN", "program": "dft", "energy_above_hull_meV_per_atom": 0, "band_gap_eV": 3.43, "band_gap_with_spin_orbit_eV": 3.35, "magnetic_order": "none"}, "notes_on_the_results": {"notes": ["At their nearest, the two edges' k-points lie 0.26 Å⁻¹ apart."]}, "run_times": {"this_property": ["HSE06 single point with band energies, 2 runs (24 atoms, 18 k-points): 48 s (bands at 1 k-point) and 97 s (bands at 3 k-points) on 16 vCPUs (AMD EPYC).", "HSE06+SOC single point with band energies (24 atoms, 18 k-points, bands at 1 k-point): 5.5 min on 32 vCPUs (AMD EPYC).", "Together these used 3.6 vCPU-hours."]}}